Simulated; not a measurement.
{"formula": "Y2AgF7", "space_group": "R-3m", "property": "elastic stiffness", "method": {"name": "r²SCAN, from the stresses under strains of about 1% with the atoms relaxed, at 0 K", "program": "dft", "known_error": "In our tests of r²SCAN on semiconductors and insulators without moments, the bulk modulus was typically 6% from the measured one (167 crystals), and the shear modulus 4%, mostly too high (57)."}, "notes": ["The constants are the independent ones, in Voigt's notation, with x along a and y in the plane of a and b.", "The first three moduli are a polycrystal's, as Hill's means of Reuss's and Voigt's bounds, and they give the sound speeds and the Debye temperature. The hydrostatic bulk modulus is a single crystal's, in the limit of zero pressure. The minimum conductivity is Cahill's estimate of what vibrations alone would carry in the same solid fully disordered, at high temperature, and isn't the crystal's.", "An elastically stable crystal can still have unstable vibrations.", "The remaining notes are on the crystal's structure and ground state.", "r²SCAN puts Cu's and Ag's filled d levels too high, so such a compound's gap is typically 1 to 2 eV too narrow, and can close."], "values": {"bulk_modulus_GPa": 78.0, "shear_modulus_GPa": 30.2, "young_modulus_GPa": 80.2, "poisson_ratio": 0.33, "elastically_stable": true, "elastic_constants_GPa": {"C11": 146, "C12": 57.2, "C13": 44.0, "C33": 124, "C44": 17.9, "C14": 7.2}, "density_g_per_cm3": 4.76, "hydrostatic_bulk_modulus_GPa": 77.4, "bulk_modulus_bounds_GPa": [77.4, 78.5], "shear_modulus_bounds_GPa": [26.3, 34.1], "universal_anisotropy_index": 1.5, "bulk_over_shear_modulus": 2.58, "young_moduli_along_x_y_z_GPa": [112, 112, 105], "linear_compressibilities_along_x_y_z_per_TPa": [3.75, 3.75, 5.4], "longitudinal_sound_speed_km_per_s": 4.98, "transverse_sound_speed_km_per_s": 2.52, "mean_sound_speed_km_per_s": 2.82, "debye_temperature_K": 344, "minimum_lattice_thermal_conductivity_W_per_m_K": 0.93}, "structure": {"cell": {"a": 3.937, "c": 32.615}, "sites": [["Ag", "3a", 0, 0, 0], ["Y", "6c", 0, 0, 0.4331], ["F", "3b", 0, 0, 0.5], ["F", "6c", 0, 0, 0.0848], ["F", "6c", 0, 0, 0.2194], ["F", "6c", 0, 0, 0.3672]], "relaxed_in": "r²SCAN", "starting_structure": "a calculated one, made by putting other elements into a structure from the Materials Project or the Crystallography Open Database and relaxing it with the learned potential PET-OMat"}, "ground_state": {"method": "r²SCAN", "program": "dft", "energy_above_hull_meV_per_atom": 64, "magnetic_order": "none"}, "run_times": {"this_property": ["r²SCAN relaxation in a fixed cell for the elastic constants, 4 runs (10 atoms, 128 k-points, 5 steps): 10 to 13 s each on 16 vCPUs (AMD EPYC), summing to 44 s.", "r²SCAN relaxation in a fixed cell for the elastic constants (10 atoms, 128 k-points, 1 step): 10 s on 4 vCPUs (AMD EPYC).", "Together these used 12 vCPU-minutes."]}}